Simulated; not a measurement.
{"formula": "NiPd6Cu", "space_group": "P4/mmm", "property": "electric field gradients and quadrupole couplings", "method": {"name": "r²SCAN", "program": "our DFT code", "known_error": "In our tests on 74 crystals, none a known magnet or with a U, 83 quadrupole couplings lay typically 10% from the measured ones, but small ones can be far off, and in four salts with nearly degenerate d orbitals Fe's Mössbauer splittings were mostly 1.6 to 3 times too large."}, "notes": ["The gradients are for atoms at rest. Vzz is the tensor's principal value of largest size. A coupling is the size of eQVzz/h, for the isotope's tabulated quadrupole moment Q (Stone, IAEA, INDC(NDS)-0833, 2021). A site's number counts its element's sites in the structure's order.", "The gradient at Ni is less sure than the known error says. In our repeats of gradients over 0.3 × 10²¹ V/m² that passed our other checks, our DFT code's and VASP's sizes differed by over a quarter at 17 of 48 sites of Ni and 12 of 44 of Ir, against 4% of all others.", "The gradients are those of the magnetic state, whose order, uneven filling of the orbitals or slight distortion can give a site a gradient or an asymmetry that the structure's symmetry forbids. Where it makes a site's atoms differ, the largest is given. An NQR line leaves out the hyperfine field of that order, which would split it.", "The remaining notes are on the crystal's structure and ground state.", "r²SCAN can give a metal moments that are too large, or that the real one lacks, and can choose the wrong order."], "caution": "Some of these results are doubtful; see the notes after them.", "structure": {"cell": {"a": 3.844, "c": 7.631}, "sites": [["Ni", "1a", 0, 0, 0], ["Pd", "1c", 0.5, 0.5, 0], ["Pd", "1d", 0.5, 0.5, 0.5], ["Pd", "4i", 0, 0.5, 0.2479], ["Cu", "1b", 0, 0, 0.5]], "relaxed_in": "r²SCAN", "starting_structure": "a calculated one from the Alexandria database"}, "values": {"sites": {"Ni": {"Vzz_1e21_V_per_m2": 7.36, "asymmetry": 0.0, "isotope": "61Ni", "quadrupole_coupling_size_MHz": 28.8, "highest_NQR_line_MHz": 14.4}, "Pd1": {"Vzz_1e21_V_per_m2": null}, "Pd2": {"Vzz_1e21_V_per_m2": 0.87, "asymmetry": 0.0, "isotope": "105Pd", "quadrupole_coupling_size_MHz": 13.8, "highest_NQR_line_MHz": 4.14}, "Pd3": {"Vzz_1e21_V_per_m2": -0.69, "asymmetry": 0.31, "isotope": "105Pd", "quadrupole_coupling_size_MHz": 11.0, "highest_NQR_line_MHz": 3.25}, "Cu": {"Vzz_1e21_V_per_m2": 0.35, "asymmetry": 0.0, "Vzz_axis": "along c", "isotope": "63Cu", "quadrupole_coupling_size_MHz": 1.86, "highest_NQR_line_MHz": 0.929}}}, "ground_state": {"method": "r²SCAN", "program": "our DFT code", "energy_above_hull_meV_per_atom": 29, "magnetic_order": "ferromagnetic"}, "notes_on_the_results": {"notes": ["In 10²¹ V/m², Vzz comes out as −0.12 (asymmetry 0.00) at Pd1. That isn't given as a value, since it changes much with the k-points.", "At Cu, a coarser mesh of k-points changes the gradient by 7%.", "By Löwdin's projections, Cu's d orbitals hold 9.77 electrons, and dxy + dx²−y² − (dxz + dyz)/2 − dz² is 0.00, with z along the axis of Vzz. These counts move charge from anions to cations, so they compare only between sites with like neighbours, and to about 0.03 electron. A positive imbalance makes Vzz more positive, but uneven p orbitals, which aren't counted, often outweigh it.", "The gradient at Pd2 and Pd3 is what is left of large parts that cancel. In our repeats of gradients over 0.3 × 10²¹ V/m² that passed our other checks, our DFT code's and VASP's sizes differed by over a quarter at 3 of 36 sites of Pd and 12 of 55 of Pt.", "At Ni, Pd2 and Pd3, a coarser mesh of k-points may change the gradient by up to a quarter, or by 0.04 × 10²¹ V/m² where it is small."]}, "run_times": {"this_property": ["Our DFT code, r²SCAN single point with electric field gradients, 2 runs (8 atoms, spin-polarised): 58 s (1,620 k-points) and 99 s (3,388 k-points) on 16 vCPUs (AMD EPYC).", "Our DFT code, r²SCAN single point (8 atoms, 784 k-points, spin-polarised): 1.9 min on 4 vCPUs (AMD EPYC).", "Together these used 50 vCPU-minutes."]}}